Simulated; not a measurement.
{"formula": "NiSe", "space_group": "R-3m", "property": "band gap", "method": {"name": "HSE06, without phonons or spin–orbit coupling", "program": "dft", "known_error": "In our tests HSE06 closed several narrow gaps, of up to 0.3 eV, and an optical one of 0.75 eV. A zero can also be false where the real crystal has a lower symmetry."}, "notes": ["The calculation keeps the crystal's symmetry, so it could miss a gap that needs orbitals or charges to order, or atoms to pair."], "structure": {"cell": {"a": 3.672, "c": 18.203}, "sites": [["Ni", "6c", 0, 0, 0.1269], ["Se", "6c", 0, 0, 0.2555]], "relaxed_in": "r²SCAN+rVV10", "starting_structure": "a calculated one from the Alexandria database"}, "values": {"band_gap_eV": 0.0}, "ground_state": {"method": "r²SCAN+rVV10", "program": "dft", "energy_above_hull_meV_per_atom": 65, "band_gap_eV": 0.0, "magnetic_order": "none"}, "notes_on_the_results": {"notes": ["The remaining notes are on the crystal's structure and ground state.", "The crystal lies 65 meV per atom above another structure of this formula, a measured one (COD 1538817) in space group P6_3/mmc."]}, "run_times": {"this_property": ["HSE06 single point with band energies (4 atoms, 256 k-points, bands at 5 k-points): 27 s on 16 vCPUs (Intel Xeon).", "HSE06 single point (4 atoms, 256 k-points): 11 s on 16 vCPUs (AMD EPYC).", "Together these used 10 vCPU-minutes."]}}